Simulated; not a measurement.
{"formula": "FeIrO5", "space_group": "P-1", "property": "Bader charges", "method": {"name": "r²SCAN+U (U = 2.5 eV on Fe), with Bader's analysis of the density", "program": "our DFT code", "known_error": "In our tests on over 100 crystals, our DFT code's and VASP's mean charges of an element differed by 0.01 e in the median, and by about 0.3 e at most, in perchlorates, where our DFT code's match a calculation with all the electrons."}, "notes": ["Sites are numbered by element in the order of the structure's list, and are given only where an element's atoms differ by 0.05 e or more.", "A Bader charge is not an oxidation state: in a salt it's usually smaller, and in an alloy it also counts how the atoms share the space.", "Our own script averages the atoms' charges, and gives any maximum of the density on a bond between two like atoms of a non-metal or metalloid to those atoms.", "Electrons between the atoms, as in an electride, count as an atom's unless the density has a maximum there.", "The values leave out spin–orbit coupling.", "The remaining notes are on the crystal's structure and ground state.", "The magnetic orders were compared without spin–orbit coupling, which is strong on Ir, and can change which is lowest.", "r²SCAN+U can choose the wrong magnetic order, or give one to a crystal that really has none."], "caution": "The crystal's structure or ground state is in some doubt; see the notes after the results.", "values": {"mean_charges_e": {"Fe": 1.97, "Ir": 2.45, "O": -0.88}, "charges_of_unlike_sites_e": {"Ir1": 2.41, "Ir2": 2.5, "O1": -0.92, "O2": -0.83, "O3": -0.84, "O4": -0.98, "O5": -0.86}, "mean_basin_volumes_Å3": {"Fe": 7.7, "Ir": 10.4, "O": 12.2}}, "structure": {"cell": {"a": 5.017, "b": 5.163, "c": 6.961, "alpha": 108.87, "beta": 96.81, "gamma": 106.89}, "sites": [["Fe", "2i", 0.4787, 0.263, 0.776], ["Ir", "1a", 0, 0, 0], ["Ir", "1g", 0, 0.5, 0.5], ["O", "2i", 0.1533, 0.8574, 0.7546], ["O", "2i", 0.1539, 0.3061, 0.6312], ["O", "2i", 0.2227, 0.875, 0.1462], ["O", "2i", 0.3264, 0.3284, 0.0389], ["O", "2i", 0.3467, 0.661, 0.4403]], "relaxed_in": "r²SCAN+U (U = 2.5 eV on Fe)", "starting_structure": "a calculated one from the Alexandria database"}, "ground_state": {"method": "r²SCAN+U", "program": "our DFT code", "energy_above_hull_meV_per_atom": 175, "magnetic_order": "ferrimagnetic"}, "notes_on_the_results": {"notes": ["The remaining notes are on the crystal's structure and ground state.", "The crystal's relaxation moved far from the starting structure.", "The crystal's relaxation began in space group C2/c with 14 atoms in the primitive cell, and didn't keep that symmetry.", "The crystal comes out as a metal with its U, which suits insulators: a U favours moments, and an order of charges or orbitals that would open a gap can be missed."]}, "run_times": {"this_property": ["Our DFT code, r²SCAN+U single point with Bader charges (14 atoms, 600 k-points, spin-polarised): 1.8 min on 16 vCPUs (AMD EPYC)."]}}